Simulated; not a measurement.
{"formula": "AgMnZrS4", "space_group": "Imma", "property": "magnetic ordering temperature, exchange couplings and magnons", "method": {"name": "r²SCAN linear response, with a classical Monte Carlo", "program": "The DFT code and UppASD 6.0.2", "known_error": "On insulators it came within a fifth of the measured ordering temperature for 10 of 16 in our first test, but within a quarter for only 3 of 11 in a second, where it gave 0.5 to 5 times the measured one."}, "notes": ["The spins are turned slightly, with all the electrons free to relax, and the energy is mapped on E = −Σ J e·e over pairs of unit vectors, so a positive J favours parallel spins.", "The magnons are from linear spin-wave theory without anisotropy.", "The response is on a k-mesh of 125 points, with 152 empty bands and a smearing of 0.05 eV.", "The Curie–Weiss temperature is much rougher than an ordering temperature, and can have the wrong sign where couplings compete.", "A coupling's neighbours are the number of such pairs that an atom of its first site has, on average.", "With the same couplings, quantum spins S would have mean-field and Curie–Weiss temperatures (S + 1)/S times as large as these classical ones.", "For Cr, Mn, Fe and Ni, r²SCAN's couplings are about 1.1 to 1.7 times too strong (judging by Alaei et al., arXiv:2504.15764). Classical spins order too low, which partly hides that in the temperature.", "The remaining notes are on the crystal's structure and ground state.", "r²SCAN can choose the wrong magnetic order, or give one to a crystal that really has none."], "caution": "Some of these results are doubtful; see the notes after them.", "structure": {"cell": {"a": 7.194, "b": 7.398, "c": 11.075}, "sites": [["Ag", "4e", 0, 0.25, 0.6454], ["Mn", "4c", 0.25, 0.25, 0.25], ["Zr", "4a", 0, 0, 0], ["S", "8h", 0, 0.0352, 0.2368], ["S", "8i", 0.2416, 0.25, 0.0063]], "relaxed_in": "r²SCAN", "starting_structure": "a calculated one from the Alexandria database"}, "values": {"neel_temperature_K": 161, "mean_field_temperature_K": 209, "curie_weiss_temperature_K": 2.5, "model_keeps_the_order": true, "magnon_bandwidth_meV": 38, "fastest_magnon_speed_km_per_s": 12, "slowest_magnon_speed_km_per_s": 8.3, "mean_spins_with_what_they_induce_μB": {"Mn": 3.93}, "chief_couplings": [{"pair": "Mn–Mn", "distance_Å": 3.6, "neighbours": 2, "spins": "opposed", "J_meV": -11.0}, {"pair": "Mn–Mn", "distance_Å": 6.66, "neighbours": 4, "spins": "opposed", "J_meV": -1.1}, {"pair": "Mn–Mn", "distance_Å": 7.19, "neighbours": 2, "spins": "parallel", "J_meV": 1.0}, {"pair": "Mn–Mn", "distance_Å": 7.57, "neighbours": 4, "spins": "parallel", "J_meV": 4.7}, {"pair": "Mn–Mn", "distance_Å": 7.57, "neighbours": 4, "spins": "parallel", "J_meV": 1.6}]}, "ground_state": {"method": "r²SCAN", "program": "dft", "energy_above_hull_meV_per_atom": 18, "magnetic_order": "antiferromagnetic"}, "notes_on_the_results": {"notes": ["In this calculation it is an insulator, with a gap of 0.18 eV. That is judged on a k-mesh, between whose points so narrow a gap may close.", "All of one atom's couplings add up to: Mn +54.0 meV. In such a sum each counts as positive where it favours this order. The model fades them out between 7 and 14 Å, and each sum is of the faded ones, though the chief couplings are given whole. In the model, parallel spins lie 27 meV per spin above this order, with the structure held.", "In the model this order is stable against every small turn, so no spiral, canting or other order lies lower.", "The remaining notes are on the crystal's structure and ground state.", "Calculated moments can open a gap as narrow as this crystal's in one that is really a metal, as r²SCAN's do in TaSe₂, though a real gap may also be wider."]}, "run_times": {"this_property": ["r²SCAN single point (14 atoms, 48 k-points, spin-polarised, light settings): 16 s on 4 vCPUs (AMD EPYC).", "r²SCAN single point with exchange couplings (14 atoms, 5×5×5 k-mesh, spin-polarised): 5.1 min on 16 vCPUs (AMD EPYC).", "UppASD, classical Heisenberg Monte Carlo temperature scan with the model's ground state and spin waves (2 spins and 82 couplings per cell, supercells of some thousands of spins): 25 s on 16 vCPUs (AMD EPYC).", "Together these used 89 vCPU-minutes."]}}